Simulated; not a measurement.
{"formula": "BaZn2Ga", "space_group": "Amm2", "property": "optical response and colour of a metal", "method": {"name": "r²SCAN", "program": "dft", "known_error": "In our tests on 21 metals, its reflectance near 633 nm missed the measured one by 4 percentage points in the median, but by 19 to 28 in copper, TiN and AuAl₂, and in an earlier test by 38 in VN."}, "notes": ["The spectrum is that of independent particles, without local fields or spin–orbit coupling. The free electrons' damping isn't calculated, but taken as 0.1 eV. The transitions between bands are smeared by 0.1 eV, and their lifetimes, which would smooth peaks and dips, are left out.", "A reflectance is a flat surface's at normal incidence, and the colour is that of its mirror reflection in daylight. They and ε are means over polarisations. The film is free-standing and has that mean ε, and the sunlight is AM1.5G. The sphere is far smaller than the wavelength, and a value for a range is a mean over photon energy. The dip is the lowest clear local minimum from 390 to 750 nm, and its place is only rough.", "The lowest plasmon is taken as the first energy at which ε₁ rises through zero with an ε₂ under 2, or under 5 if that zero is sharp. The strongest peak of energy loss can lie far higher. Over 8 eV ε₁ often grazes zero, so the plasmon can be many eV wide, and another zero could have counted. Its energy hasn't been tested against measurement."], "structure": {"cell": {"a": 7.253, "b": 4.213, "c": 12.481}, "sites": [["Ba", "2a", 0, 0, 0], ["Ba", "2b", 0.5, 0, 0.0834], ["Zn", "2a", 0, 0, 0.275], ["Zn", "2b", 0.5, 0, 0.7998], ["Zn", "4c", 0.181, 0, 0.7247], ["Ga", "4c", 0.3164, 0, 0.3666]], "relaxed_in": "r²SCAN", "starting_structure": "a calculated one from the Alexandria database"}, "values": {"unscreened_plasma_energy_of_free_electrons_eV": 3.79, "least_unscreened_plasma_energy_over_polarisations_eV": 3.09, "polarisation_of_plasmon_and_onset": "along b", "lowest_plasmon_eV": 10.45, "interband_onset_eV": null, "reflectance_percent": {"450 nm": 55, "550 nm": 50, "633 nm": 53, "650 nm": 53}, "permittivity_at_633_nm": {"ε1": -0.21, "ε2": 19}, "dip_in_reflectance": {"wavelength_nm": 550, "reflectance_percent": 50}, "interband_ε2": {"0.5 eV": 59, "0.75 eV": 30, "1 eV": 25, "1.25 eV": 20, "1.5 eV": 21, "2 eV": 18, "3 eV": 14, "5 eV": 4.5}, "plasmonic_quality_−ε1/ε2_at_633_nm": 0.01, "colour_CIELAB": {"L*": 77, "a*": 2, "b*": -2, "C*": 3}, "sunlight_absorbed_by_an_opaque_piece_percent": 44, "daylight_through_a_10_nm_film_percent": 24, "width_of_hyperbolic_range_eV": 0.0, "absorption_of_a_small_sphere_in_water_um2_per_um3": {"400 to 700 nm": 14, "700 to 1350 nm": 6.3}, "mean_interband_ε2_from_800_to_2500_nm": 28}, "ground_state": {"method": "r²SCAN", "program": "dft", "energy_above_hull_meV_per_atom": 59, "magnetic_order": "none"}, "notes_on_the_results": {"notes": ["The free electrons' plasma energy is 3.79 eV (4.1 along a, 4.1 along b and 3.1 along c). The plasmon is given for light polarised along b, where the crystal conducts best. That polarisation's ε₁ first rises through zero at 1.12 eV, but with an ε₂ of 22 that is too damped to count as a plasmon. The lowest zero that is sharp, or has little loss, is the plasmon at 10.45 eV.", "For light polarised along b, the ε₂ of the transitions between bands is already over 1 at 0.3 eV, the lowest energy that is looked at, so no onset is given. A clear window, in which it stays under 1 just above the plasmon, is looked for only where the plasmon lies under 5 eV.", "At 633 nm, by axis, ε is −1.7 + 22i along a, −5.6 + 21i along b and 6.6 + 13i along c. Depending on the polarisation, it reflects 56% along a, 60% along b and 41% along c, a contrast of 19 points.", "The absorption of a small sphere of it in water has no strong, clear peak between 0.5 and 5 eV, but rises to 118 μm² per μm³ by 5 eV. The sphere's plasmon needs ε₁ near −3.5 and a small ε₂.", "From 1.56 eV to 3.64 eV, ε₁ is negative for one polarisation and positive for another, and that is the widest of several such stretches. But to count as hyperbolic it has to be larger in size than ε₂ in both, and no such range is 0.05 eV wide. Within that stretch it comes nearest at 2.04 eV, where ε is −0.59 + 21i along a, −5.6 + 19i along b and 6.2 + 14i along c."]}, "run_times": {"this_property": ["r²SCAN single point with independent-particle optics (8 atoms, 324 k-points, 112 bands, k·p interpolation between the k-points): 2.2 min on 4 vCPUs (AMD EPYC)."]}}